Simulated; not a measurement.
{"formula": "FeCo3P4", "space_group": "Pm", "property": "magnetocrystalline anisotropy and orbital moments", "method": {"name": "r²SCAN with spin–orbit coupling, in the projected form, by second variation, summed by tetrahedra, without the spins' canting", "program": "dft", "known_error": "On 20 ferromagnetic metals in our tests, given their measured structures and orders, it had the measured easy direction for 16 and the anisotropy constant within a factor of two for 10, but another order can reverse its sign. r²SCAN has no unique form for spins that can tilt. On 60 random magnets with small cells, in the DFT code but with smearing, older PAW data and coarser k-meshes, the spin–orbit part in its multicollinear form, which we trust less, differed from the projected form's by a median of 21%, and had the other sign for 6."}, "notes": ["The anisotropy is for 0 K, and includes the dipolar energy. We haven't tested the orbital moments against measurements.", "An element's sites are numbered as they come in the structure."], "caution": "The crystal's structure or ground state is in some doubt; see the notes after the results.", "structure": {"cell": {"a": 4.978, "b": 3.257, "c": 5.528, "beta": 90.14}, "sites": [["Fe", "1a", 0, 0, 0], ["Co", "1a", 0.4999, 0, 0.1004], ["Co", "1b", -0.0024, 0.5, 0.6011], ["Co", "1b", 0.497, 0.5, 0.5013], ["P", "1a", 0.3051, 0, 0.72], ["P", "1a", 0.8116, 0, 0.3794], ["P", "1b", 0.1853, 0.5, 0.2184], ["P", "1b", 0.6946, 0.5, 0.8841]], "relaxed_in": "r²SCAN", "starting_structure": "a calculated one from the Open Quantum Materials Database"}, "values": {"anisotropy_constant_MJ_per_m3": 0.01, "anisotropy_energy_meV_per_magnetic_atom": 0.0028, "easy_axis": "b", "hard_axis": "[0.91 0 1]", "direction_is_clear_of_the_k_point_error": false, "orbital_moments_μB": {"spins along b": {"Co3": 0.004}, "spins along [1 0 −0.74]": {"Co3": 0.002}}}, "ground_state": {"method": "r²SCAN", "program": "dft", "energy_above_hull_meV_per_atom": 0, "magnetic_order": "ferromagnetic", "kind_of_order_is_decided_in_this_method": false}, "notes_on_the_results": {"notes": ["Spin–orbit coupling is added to the collinear state by second variation. In r²SCAN the spin moments within atomic spheres are Fe 0.03, Co2 0.09, Co3 0.15 μB.", "The easiest direction comes out as b. Spins along [1 0 −0.74] cost 0.0028 meV per magnetic atom more, and along [0.91 0 1], the hardest, 0.0063. The barrier between the first two is K = 0.0101 MJ/m³, to within about 0.0293 from the k-points and how they are summed. K is too near its error, so which direction is easier isn't settled.", "In meV per magnetic atom, the energy along [1 0 −0.74] less that along b is made of +0.0040 from spin–orbit coupling in second variation with smearing, −0.0012 from removing the smearing and +0.0000 from the dipolar fields between the atoms (without a sample's shape). Half the change in each element's spin–orbit energy is Fe +0.0008, Co +0.0029, P +0.0002. That splits what two elements cause together equally between them, and would add up to the first part if second order were exact.", "Orbital moments are means over a site's atoms, projected on orthogonalised (Löwdin) atomic orbitals, in second variation, and positive where parallel to the atom's spin.", "The dipolar part is summed over the spin density of the run without spin–orbit coupling. It leaves out each atom's field on itself, taking an atom to be all the points that lie nearest to it.", "In its projected form, r²SCAN sees the spin density only along the direction that is being tested, so a tilt of the spins away from that direction has no exchange field. Symmetry lets the spins cant when they lie along some of these directions. The projected form leaves out the energy of that canting, which can exceed the whole anisotropy, and reverse its sign.", "The finest k-mesh has 3,584 points. The directions' energies are summed on it by tetrahedra, which have no smearing but converge more slowly with the k-mesh. The density, the spin and orbital moments and the elements' shares have a Gaussian smearing of 0.1 eV. The PAW data and the cutoff, of 561 eV, are the defaults of the DFT code.", "The remaining notes are on the crystal's structure and ground state.", "The magnetic order is undecided, since the lowest states are too close to rank with confidence. DFT often gives a metal weak moments that the real one lacks, so this one's may not be real."]}, "run_times": {"this_property": ["r²SCAN single point (8 atoms, 448 k-points, spin-polarised): 36 s on 4 vCPUs (Intel Xeon).", "NumPy and SciPy, dipolar sum over the spin density: 3 s on 4 vCPUs (Intel Xeon).", "r²SCAN single point with force-theorem magnetic anisotropy, continued from the converged state (8 atoms, 448 k-points, 3,584-point k-mesh for the non-self-consistent bands, spin-polarised): 4.9 min on 4 vCPUs (Intel Xeon).", "Together these used 22 vCPU-minutes."]}}